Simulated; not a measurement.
{"formula": "In2Al", "space_group": "C2/c", "property": "Bader charges", "method": {"name": "r²SCAN, with Bader's analysis of the density", "program": "our DFT code", "known_error": "In our tests on over 100 crystals, our DFT code's and VASP's mean charges of an element differed by 0.01 e in the median, and by about 0.3 e at most, in perchlorates, where our DFT code's match a calculation with all the electrons."}, "notes": ["A Bader charge is not an oxidation state: in a salt it's usually smaller, and in an alloy it also counts how the atoms share the space.", "Our own script averages the atoms' charges, and gives any maximum of the density on a bond between two like atoms of a non-metal or metalloid to those atoms.", "Electrons between the atoms, as in an electride, count as an atom's unless the density has a maximum there."], "values": {"mean_charges_e": {"In": -0.07, "Al": 0.14}, "mean_basin_volumes_Å3": {"In": 25.9, "Al": 18.2}}, "structure": {"cell": {"a": 8.993, "b": 7.072, "c": 5.562, "beta": 127.61}, "sites": [["In", "8f", 0.1552, 0.1542, 0.1562], ["Al", "4e", 0, 0.5005, 0.25]], "relaxed_in": "r²SCAN", "starting_structure": "a calculated one from the Alexandria database"}, "ground_state": {"method": "r²SCAN", "program": "our DFT code", "energy_above_hull_meV_per_atom": 99, "magnetic_order": "none"}, "notes_on_the_results": {"notes": ["The remaining notes are on the crystal's structure and ground state.", "The crystal's structure is within 0.1 Å of space group I4/mcm."]}, "run_times": {"this_property": ["Our DFT code, r²SCAN single point with Bader charges (6 atoms, 648 k-points): 23 s on 4 vCPUs (AMD EPYC)."]}}